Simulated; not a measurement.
{"formula": "TiTa2V2B6", "space_group": "Cmmm", "property": "optical response and colour of a metal", "method": {"name": "r²SCAN", "program": "dft", "known_error": "In our tests on 21 metals, its reflectance near 633 nm missed the measured one by 4 percentage points in the median, but by 19 to 28 in copper, TiN and AuAl₂, and in an earlier test by 38 in VN."}, "notes": ["The spectrum is that of independent particles, without local fields or spin–orbit coupling. The free electrons' damping isn't calculated, but taken as 0.1 eV. The transitions between bands are smeared by 0.1 eV, and their lifetimes, which would smooth peaks and dips, are left out.", "A reflectance is a flat surface's at normal incidence, and the colour is that of its mirror reflection in daylight. They and ε are means over polarisations. The film is free-standing and has that mean ε, and the sunlight is AM1.5G. The sphere is far smaller than the wavelength, and a value for a range is a mean over photon energy.", "The lowest plasmon is taken as the first energy at which ε₁ rises through zero with an ε₂ under 2, or under 5 if that zero is sharp. The strongest peak of energy loss can lie far higher. Over 8 eV ε₁ often grazes zero, so the plasmon can be many eV wide, and another zero could have counted. Its energy hasn't been tested against measurement."], "structure": {"cell": {"a": 3.048, "b": 22, "c": 3.187}, "sites": [["Ti", "2a", 0, 0, 0], ["Ta", "4i", 0, 0.3816, 0], ["V", "4j", 0, 0.1973, 0.5], ["B", "4i", 0, 0.2724, 0], ["B", "4j", 0, 0.0828, 0.5], ["B", "4j", 0, 0.4603, 0.5]], "relaxed_in": "r²SCAN", "starting_structure": "a calculated one from the Open Quantum Materials Database"}, "values": {"unscreened_plasma_energy_of_free_electrons_eV": 3.85, "least_unscreened_plasma_energy_over_polarisations_eV": 3.6, "polarisation_of_plasmon_and_onset": "along a", "lowest_plasmon_eV": 23.27, "interband_onset_eV": null, "reflectance_percent": {"450 nm": 46, "550 nm": 49, "633 nm": 53, "650 nm": 54}, "permittivity_at_633_nm": {"ε1": 0.91, "ε2": 20}, "interband_ε2": {"0.5 eV": 53, "0.75 eV": 47, "1 eV": 41, "1.25 eV": 32, "1.5 eV": 27, "2 eV": 19, "3 eV": 17, "5 eV": 11}, "colour_CIELAB": {"L*": 76, "a*": 2, "b*": 3, "C*": 3}, "sunlight_absorbed_by_an_opaque_piece_percent": 43, "daylight_through_a_10_nm_film_percent": 25, "width_of_hyperbolic_range_eV": 0.0, "absorption_of_a_small_sphere_in_water_um2_per_um3": {"400 to 700 nm": 13, "700 to 1350 nm": 4.8}, "mean_interband_ε2_from_800_to_2500_nm": 39}, "ground_state": {"method": "r²SCAN", "program": "dft", "energy_above_hull_meV_per_atom": 32, "magnetic_order": "none"}, "notes_on_the_results": {"notes": ["The free electrons' plasma energy is 3.85 eV (4.1 along a, 3.9 along b and 3.6 along c). The plasmon is given for light polarised along a, where the crystal conducts best. That polarisation's ε₁ first rises through zero at 1.99 eV, but with an ε₂ of 17 that is too damped to count as a plasmon. The lowest zero that is sharp, or has little loss, is the plasmon at 23.27 eV.", "For light polarised along a, the ε₂ of the transitions between bands is already over 1 at 0.3 eV, the lowest energy that is looked at, so no onset is given. A clear window, in which it stays under 1 just above the plasmon, is looked for only where the plasmon lies under 5 eV.", "At 633 nm, by axis, ε is −0.31 + 17i along a, −1.3 + 21i along b and 4.4 + 20i along c. Depending on the polarisation, it reflects 52% along a, 56% along b and 51% along c, a contrast of 5 points.", "The absorption of a small sphere of it in water has no strong, clear peak between 0.5 and 5 eV, but rises to 47 μm² per μm³ by 5 eV. The sphere's plasmon needs ε₁ near −3.5 and a small ε₂.", "From 6.46 eV to 8 eV, the highest that is looked at, ε₁ is negative for one polarisation and positive for another, and that is the widest of several such stretches. But to count as hyperbolic it has to be larger in size than ε₂ in both, and no such range is 0.05 eV wide. Within that stretch it comes nearest at 7.72 eV, where ε is 1.2 + 6.9i along a, −0.27 + 7.5i along b and −1.7 + 8.5i along c."]}, "run_times": {"this_property": ["r²SCAN single point with independent-particle optics (11 atoms, 630 k-points, 315-point k-mesh for the optics, 105 bands, k·p interpolation between the k-points): 64 s on 4 vCPUs (AMD EPYC)."]}}